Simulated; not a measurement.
{"formula": "Pd2AgAu", "space_group": "R3m", "property": "Bader charges", "method": {"name": "r²SCAN, with Bader's analysis of the density", "program": "our DFT code", "known_error": "In our tests on over 100 crystals, our DFT code's and VASP's mean charges of an element differed by 0.01 e in the median, and by about 0.3 e at most, in perchlorates, where our DFT code's match a calculation with all the electrons."}, "notes": ["Sites are numbered by element in the order of the structure's list, and are given only where an element's atoms differ by 0.05 e or more.", "A Bader charge is not an oxidation state: in a salt it's usually smaller, and in an alloy it also counts how the atoms share the space.", "Our own script averages the atoms' charges, and gives any maximum of the density on a bond between two like atoms of a non-metal or metalloid to those atoms.", "Electrons between the atoms, as in an electride, count as an atom's unless the density has a maximum there.", "The values leave out spin–orbit coupling."], "structure": {"cell": {"a": 2.834, "c": 27.779}, "sites": [["Pd", "3a", 0, 0, 0], ["Pd", "3a", 0, 0, 0.2528], ["Ag", "3a", 0, 0, 0.5038], ["Au", "3a", 0, 0, 0.7502]], "relaxed_in": "r²SCAN", "starting_structure": "a calculated one from the Materials Project"}, "values": {"mean_charges_e": {"Pd": -0.03, "Ag": 0.15, "Au": -0.09}, "charges_of_unlike_sites_e": {"Pd1": 0.01, "Pd2": -0.07}, "mean_basin_volumes_Å3": {"Pd": 15.7, "Ag": 15.6, "Au": 17.4}}, "ground_state": {"method": "r²SCAN", "program": "our DFT code", "energy_above_hull_meV_per_atom": 55, "magnetic_order": "none"}, "notes_on_the_results": {"notes": ["The remaining notes are on the crystal's structure and ground state.", "The crystal lies 55 meV per atom above another structure of this formula, one built by analogy with a form of LiPd₂Au, in space group Imma."]}, "run_times": {"this_property": ["Our DFT code, r²SCAN single point with Bader charges (4 atoms, 3,456 k-points): 68 s on 4 vCPUs (Intel Xeon)."]}}